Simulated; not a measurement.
{"formula": "SrPtAuIn2", "space_group": "P4/nmm", "property": "orbital make-up of the electronic states", "method": {"name": "r²SCAN, with Löwdin's projections of the states", "program": "our DFT code", "known_error": "In our tests on 61 crystals, our DFT code and VASP agreed within 0.05 eV on a centre and 1 point on a share nine times in ten, but another choice of orbitals often changes a share by 10 to 60% of itself, and typically moves a centre by 0.1 eV, or by 0.3 for an early metal's d and 0.7 for a metal's p."}, "notes": ["Our DFT code projects the states on free atoms' orbitals, made orthogonal by Löwdin's method, and our own script averages over energy, so counts and shares are approximate.", "A shell's centre is the mean energy of the middle 80% of its filled states, over all its element's atoms, and its marks are the means around their 10% and 90% points. Its count includes its share of the bonds, so a formally empty shell has one too.", "Energies are from the Fermi level, and states are counted down to −12 eV, or −17 for In 5s and In 5p. A shell may have gaps between its marks, so its centre is a mean and needn't be a level. Weight in a distant band can pull a mark far out, and the centre too.", "Densities of states are of both spins, and are converged to about 5%, except beside narrow peaks and in dips. Those at the Fermi level are averaged over about 0.1 eV, so beside a steep edge they take in its tail.", "The rest of the states lies in shells that aren't named, such as most elements' outer s, or in no orbital, as between the atoms. Most metals' empty p shells aren't projected on, so their neighbours' counts and shares take in part of that weight.", "The empty d shell of Sr is projected on for the shares, and not for the counts.", "The d shell of Sr is wide enough to take in part of the neighbours' states, so its weight at the Fermi level can be too high.", "These states are calculated without spin–orbit coupling, which would split Au 5d, In 5p and Pt 5d."], "structure": {"origin_choice": 2, "cell": {"a": 4.781, "c": 10.627}, "sites": [["Sr", "2c", 0.25, 0.25, 0.2446], ["Pt", "2c", 0.25, 0.25, 0.6227], ["Au", "2a", 0.75, 0.25, 0], ["In", "2b", 0.75, 0.25, 0.5], ["In", "2c", 0.25, 0.25, 0.8691]], "relaxed_in": "r²SCAN", "starting_structure": "a calculated one from the Open Quantum Materials Database"}, "values": {"filled_shells": {"Pt 5d": {"electrons_per_atom": 9.2, "centre_eV": -3.13, "lower_mark_eV": -4.3, "upper_mark_eV": -2.1}, "Au 5d": {"electrons_per_atom": 9.7, "centre_eV": -4.77, "lower_mark_eV": -5.7, "upper_mark_eV": -3.7}, "In 5s": {"electrons_per_atom": 1.4, "centre_eV": -5.7, "lower_mark_eV": -8.1, "upper_mark_eV": -1.3}, "In 5p": {"electrons_per_atom": 2.3, "centre_eV": -2.92, "lower_mark_eV": -6.2, "upper_mark_eV": -0.4}}, "states_at_the_fermi_level_per_eV_per_atom": 0.46, "mean_states_per_eV_per_atom_in_ranges_from_the_fermi_level": {"−1.5 to 0 eV": 0.4, "−0.3 to 0 eV": 0.44, "0 to 0.3 eV": 0.51, "0 to 1.5 eV": 0.42}, "shares_at_the_fermi_level_percent": {"In 5p": 50, "Sr 4d": 23, "Pt 5d": 9, "In 5s": 5, "Au 5d": 3, "the rest": 9}, "states_at_the_fermi_level_per_eV_per_atom_of_its_element": {"Sr 4d": 0.53, "Pt 5d": 0.22, "Au 5d": 0.08, "In 5s": 0.059, "In 5p": 0.57}}, "ground_state": {"method": "r²SCAN", "program": "our DFT code", "energy_above_hull_meV_per_atom": 21, "magnetic_order": "none"}, "notes_on_the_results": {"notes": ["Within 1.5 eV of the Fermi level the density of states, per eV and atom and averaged over about 0.1 eV, is highest (0.54) at +0.25 eV. Within 1.5 eV of the Fermi level it is lowest (0.29) at −1.30 eV."]}, "run_times": {"this_property": ["Our DFT code, r²SCAN single point with density of states, 2 runs (10 atoms, 256 k-points, 1,372-point k-mesh for the density of states): 23 s each on 16 vCPUs (AMD EPYC).", "Of these, the runs added for the analysis of the shells (methods run: r²SCAN) used 6.1 vCPU-minutes.", "Of these, the runs added for the analysis of the Fermi level (methods run: r²SCAN) used 6.1 vCPU-minutes.", "A calculation may also rest on runs that weren't added for it."]}}